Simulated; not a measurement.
{"kind": "the pinning of a ferroelectric domain wall by a point defect", "material": "GaN", "phase": "wurtzite (P6₃mc), whose non-polar parent has flat hexagonal layers. That phase is assumed, and needn't be the stable one, nor switch in practice", "condition": "on its own relaxed lattice", "wall": "180° wall on (10-10), the zigzag inversion boundary IDB*", "defect": "Mg in place of Ga, with a charge of −1", "site": "at (0.333, 0.667, 0) of the non-polar parent's cell", "method": "Plane-wave PAW DFT at 0 K, with no applied field and no zero-point energy, in our DFT code, whose builds are named with the runs below. The main method is r²SCAN+rVV10, on whose forces the structures were relaxed. The periodic cell has 432 sites and two walls, and is 25 Å long. Its vectors are held at the clean cell's, midway through a step. The defect repeats every 12.7 Å along the wall, one to 197 Å², and every energy is for that area. A uniform background balances its charge, with no correction. Its images make a charged sheet, whose field can attract a wall that is more polarisable than a domain. One wall was put at 4 places, 2.8 Å apart. At each, the defect began on its own site, wherever the switching had carried that, and its diffusion wasn't searched. Deep in a domain the defect lies 7.3 Å or more from either wall. Each time DFT relaxed it, the learned potential PET-MAD then relaxed 11 shaken copies, and DFT tried the lowest other forms that it found, and those from the wall's other places, if any. A wall's stated distance leaves out any slide or lean of under a fifth of a step. At its lowest place, the host's moves and any empty site count from a clean cell whose wall lies only about there, which can shift them by 0.1 Å or more. A climbing elastic band joins each place to the next. It began on the clean wall's path, and on another too where PET-MAD found a lower one from other orders of the moving rows. The wall was held flat, so that all the rows of atoms in one plane reverse together, and PET-MAD proposed the band's steps. A wall that moves row by row meets lower barriers. The values in r²SCAN, PBEsol, LDA and HSE06 are single points on the main method's structures, stretched to each one's own lattice, which tend to agree better than separate relaxations would. Our DFT code's energies are on a shifted 2×2×1 k-mesh, at a cutoff of 540 eV (510 in HSE06). Its search for lower electronic states was on for each of those points, which were closed shells, without spin.", "numerical_checks": "For 55 cases in AlN, GaN and ZnO, a cell of 1.5 or 2 times the area, with longer columns, changed 54 bindings by 0.012 eV on average (7% of their mean size, and 0.15 eV at most, though some under 0.04 eV rose by half or more), and one by 0.22 eV, or 46% (GaN's N vacancy with a charge of +3, which took another form in the wider cell). But the barrier through the defect, less the clean wall's, fell in 46 of the 47 that have one, on average by about 100% of its mean size, and in nine enough to change its sign. For three defects in PbTiO₃, at 2.25 times the area, those two changes were 27% and 87%. For six at HfO₂'s Pbca wall, at twice the area, they were 7% and 104%, and for a charged vacancy the second changed sign. At another of HfO₂'s (010) walls three bindings fell by 8 to 38%, most for a charged vacancy that had held the wall partway through a step. So barriers, and such bindings, hold only for the cell that is named. Other walls of fluorites, and the niobates, hadn't been compared so. In 16 cases VASP's bindings on the same structures differed by 4% on average. Three times as many shaken copies changed none of 15 defects in AlN, HfO₂ and PbTiO₃ by over 1 meV, but shakes can miss a lower form altogether. Only fluorites can have had such starts, and the method says if they did. ", "series": ["The 180° wall on (10-10), the zigzag inversion boundary IDB*, in GaN, on its own relaxed lattice, with a defect at (0.333, 0.667, 0) of the non-polar parent's cell, in a supercell of 432 sites, changing the defect", "The 180° wall on (10-10), the zigzag inversion boundary IDB*, in GaN, with Mg in place of Ga, with a charge of −1, at (0.333, 0.667, 0) of the non-polar parent's cell, changing the cell's width"], "lab_check": "No measured barrier or binding energy was found, nor any directly measured wall energy, so those are unchecked. The main method met five of six marks on walls' structure and gap, which were set beforehand. At GaN's (10-10) wall one domain's Ga layers lie 7.5 pm along c from the other's N layers, against a measured 8 ± 1 (7% less), and the wall expands by 4.7 pm, against 0 ± 4, which is the miss (1.7% of the planes' spacing; Labat et al., doi:10.1021/acsnano.5b03857). That plane is lower than (11-20), as is seen. The gap there is unchanged within 0.4%, where luminescence suggests a fall of 0.55% (arXiv:1607.04036). That met its mark only barely, so small changes of a gap shouldn't be trusted. In GaN with 31% Sc, the steps between facing columns are 2% larger for the metals, and 15% smaller for N, than those imaged in a film that its authors modelled at that share (arXiv:2312.08645).", "frame": "The wall lies in the xy plane, with the domain A above it and B below, and a step moves it upwards, so that B grows. From the non-polar parent, A's cations are shifted against its anions towards +x, and B's towards −x, and at a 90° wall both towards +z as well. A row is a line of atoms along x.", "meanings": "The binding energy is how far the lowest of the wall's places lies below the defect deep in the domain that it prefers. It's about zero or negative for a defect that repels the wall. The highest climb is the largest rise from any place to a later one as the wall passes, where steps beyond those calculated are taken to have the clean barrier.", "binding_energy_eV": {"r²SCAN+rVV10": 0.101, "r²SCAN": 0.095, "PBEsol": 0.09, "LDA": 0.103, "HSE06": 0.094}, "energy_deep_in_B_less_that_deep_in_A_eV": {"r²SCAN+rVV10": 0.0, "r²SCAN": 0.0, "PBEsol": 0.001, "LDA": 0.0, "HSE06": 0.0}, "clean_wall's_barrier_eV": {"r²SCAN+rVV10": 6.711, "r²SCAN": 6.649, "PBEsol": 6.432, "LDA": 6.737, "HSE06": 6.651}, "barrier_of_the_step_through_the_defect_upwards_and_downwards_eV": {"r²SCAN+rVV10": [6.653, 6.46], "r²SCAN": [6.597, 6.409], "PBEsol": [6.377, 6.194], "LDA": [6.664, 6.464], "HSE06": [6.595, 6.404]}, "highest_climb_to_pass_the_defect_upwards_and_downwards_eV": {"r²SCAN+rVV10": [6.812, 6.812], "r²SCAN": [6.743, 6.743], "PBEsol": [6.523, 6.523], "LDA": [6.841, 6.84], "HSE06": [6.745, 6.745]}, "agreement": "The methods agree on the sign of the defect's binding energy to the wall, and span 13% of the largest value. The methods agree on the sign of the barrier of the step through the defect, as the mean of its two directions, less the clean wall's, and span 16% of the largest value. The methods agree on the sign of the highest climb to pass the defect, in the harder direction, less the clean wall's barrier, and span 12% of the largest value.", "as_the_wall_passes": {"states": ["defect deep in A", "wall 3.7 Å below the defect", "top of band 1", "wall 0.9 Å below the defect", "top of band 2", "wall 1.8 Å above the defect", "top of band 3", "wall 4.6 Å above the defect", "defect deep in B"], "energies_eV": {"r²SCAN+rVV10": [0.0, -0.036, 6.688, -0.101, 6.552, 0.092, 6.684, 0.017, 0.0], "r²SCAN": [0.0, -0.037, 6.625, -0.095, 6.502, 0.093, 6.619, 0.017, 0.0], "PBEsol": [0.0, -0.034, 6.403, -0.09, 6.287, 0.092, 6.402, 0.017, 0.001], "LDA": [0.0, -0.035, 6.713, -0.103, 6.56, 0.097, 6.709, 0.017, 0.0], "HSE06": [0.0, -0.036, 6.628, -0.094, 6.501, 0.096, 6.621, 0.017, 0.0]}}, "in_r²SCAN+rVV10": {"clean_wall_energy_mJ_per_m2": 343, "single_domain": {"lattice_Å": {"a": 3.177, "c": 5.174}, "change_of_polarisation_as_the_wall_passes_by_Berry_phases_µC_per_cm2": 268.4}, "deep_in_A": {"Mg in place of Ga": {"distances_to_the_nearest_counter_ions_Å": [2.03, 2.03, 2.03, 2.04, 3.2], "Bader_charge": 1.7}, "furthest_move_of_a_host_atom": "N, by 0.10 Å"}, "deep_in_B": {"Mg in place of Ga": {"distances_to_the_nearest_counter_ions_Å": [2.03, 2.03, 2.03, 2.04, 3.2], "Bader_charge": 1.69}, "furthest_move_of_a_host_atom": "N, by 0.10 Å"}, "at_the_lowest_of_the_wall's_places": {"Mg in place of Ga": {"distances_to_the_nearest_counter_ions_Å": [2.01, 2.01, 2.03, 2.1, 3.15], "Bader_charge": 1.7}, "furthest_move_of_a_host_atom": "N, by 0.09 Å"}}, "from_the_last_filled_level_to_the_first_empty_one_on_the_k-mesh_deep_in_A_deep_in_B_and_at_the_lowest_place_eV": {"about": "The charged sheet bends the bands across this cell, which can narrow these by 1 eV or more, and in a squat cell its images can widen them. So they're neither the crystal's gap nor a lone defect's level.", "r²SCAN+rVV10": [2.83, 2.83, 2.78], "HSE06": [3.66, 3.66, 3.61], "with_the_walls_and_no_defect": {"r²SCAN+rVV10": 2.9, "HSE06": 3.73}}, "structure_in_r²SCAN+rVV10": {"about": "The atoms within 3.9 Å of the defect at the lowest of the wall's places, in Å from it.", "atoms": ["Mg 0.000 0.000 0.000", "N -0.618 -1.665 0.944", "N -0.618 1.665 0.944", "N -0.026 0.000 -2.026", "N 2.096 0.000 -0.029", "Ga 1.915 0.000 -1.933", "Ga -2.517 -1.602 0.892", "Ga -2.517 1.602 0.892", "N -3.151 0.000 0.010", "Ga 0.049 -1.599 2.724", "Ga 0.049 1.599 2.724", "Ga 0.027 3.174 0.020", "Ga 0.027 -3.175 0.020", "Ga 2.631 -1.575 0.864", "Ga 2.631 1.575 0.864", "Ga -0.653 1.580 -2.829", "Ga -0.653 -1.581 -2.830", "N -0.587 0.000 3.648", "N -0.039 3.178 -1.937", "N -0.039 -3.178 -1.937", "N 2.003 1.590 2.725", "N 2.003 -1.590 2.725", "Ga -3.210 0.000 -1.934", "N 2.015 3.182 -0.004", "N 2.015 -3.182 -0.004"]}, "run_times": ["r²SCAN+rVV10 relaxation of the unit cell in our DFT code, with starts or steps proposed by the learned potential PET-MAD, and its Berry phases (4 atoms): 25 s on 8 vCPUs (AMD EPYC).", "r²SCAN+rVV10 relaxations and elastic bands of a clean wall in our DFT code, with starts or steps proposed by the learned potential PET-MAD (36 atoms): 317 s on 8 vCPUs (AMD EPYC).", "r²SCAN+rVV10 single points in our DFT code, with a search for lower electronic states (36 atoms): 57 s on 8 vCPUs (AMD EPYC).", "r²SCAN+rVV10 relaxations and elastic bands of the clean wall in the defect's cell, in our DFT code, with starts or steps proposed by the learned potential PET-MAD (432 atoms): 8,378 s on 32 vCPUs (AMD EPYC).", "r²SCAN+rVV10 relaxations of the defect with the wall at one place, in our DFT code, with starts or steps proposed by the learned potential PET-MAD, 6 runs (432 atoms): 374 to 453 s each on 32 vCPUs (AMD EPYC, Intel Xeon).", "r²SCAN+rVV10 relaxations in our DFT code, where the defect's forms at the wall's places differed, from each other's: 7 s on 32 vCPUs (AMD EPYC).", "r²SCAN+rVV10 elastic bands of one step of the wall, in our DFT code, with starts or steps proposed by the learned potential PET-MAD, 3 runs (432 atoms): 9,526 to 15,010 s each on 32 vCPUs (AMD EPYC, Intel Xeon).", "r²SCAN+rVV10 single points in our DFT code, with a search for lower electronic states, 2 runs (432 atoms): 967 to 2,411 s each on 32 vCPUs (AMD EPYC).", "r²SCAN relaxation of the unit cell in our DFT code, with starts or steps proposed by the learned potential PET-MAD, and its Berry phases (4 atoms): 25 s on 8 vCPUs (AMD EPYC).", "r²SCAN single points in our DFT code, with a search for lower electronic states, 2 runs (432 atoms): 889 to 2,027 s each on 32 vCPUs (AMD EPYC).", "PBEsol relaxation of the unit cell in our DFT code, with starts or steps proposed by the learned potential PET-MAD, and its Berry phases (4 atoms): 22 s on 8 vCPUs (AMD EPYC).", "PBEsol single points in our DFT code, with a search for lower electronic states, 2 runs (432 atoms): 881 to 1,806 s each on 32 vCPUs (AMD EPYC).", "LDA relaxation of the unit cell in our DFT code, with starts or steps proposed by the learned potential PET-MAD, and its Berry phases (4 atoms): 28 s on 8 vCPUs (AMD EPYC).", "LDA single points in our DFT code, with a search for lower electronic states, 2 runs (432 atoms): 731 to 2,214 s each on 32 vCPUs (AMD EPYC).", "HSE06 relaxation of the unit cell in our DFT code, with starts or steps proposed by the learned potential PET-MAD (4 atoms): 28 s on 8 vCPUs (AMD EPYC).", "HSE06 single points in our DFT code, with a search for lower electronic states, 2 runs (432 atoms): 420 to 845 s each on one H200."]}